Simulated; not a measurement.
{"formula": "V", "space_group": "Im-3m", "property": "the elastic constants, and the bulk, shear and Young's moduli, in HSE06", "method": {"name": "small strains in HSE06, starting from the crystal as relaxed in HSE06", "program": "dft", "run_in": "HSE06", "in_general": "The crystal is relaxed in HSE06, with D3 dispersion if its ground state is in HSE06+D3 or has layers, chains or molecules, and strained slightly along each independent direction, in its magnetic order. Each cell's atoms are relaxed on a coarse k-mesh, and r²SCAN's change of stress on a fine one corrects for that, except in magnetic, correlated or nearly gapless insulators. The moduli are Hill's means at 0 K. The DFT code relaxes the crystal and each strained cell's atoms, and gives the stresses. Our own scripts combine them and fit the constants."}, "caution": "Some of these results are doubtful; see the notes after them.", "values": {"bulk_modulus_in_HSE06_in_GPa": null, "shear_modulus_in_HSE06_in_GPa": null, "Young's_modulus_in_HSE06_in_GPa": null}, "structure": {"cell": {"a": 2.983}, "sites": [["V", "2a", 0, 0, 0]], "relaxed_in": "HSE06", "starting_structure": "a measured one from the Crystallography Open Database"}, "notes_on_the_results": {"notes": ["There are no reliable elastic constants in HSE06. A strained cell lies 0.9 meV per atom higher than it would if its stress were linear in the strain, so the stresses give no reliable elastic constants. That can happen where a strain lets an open shell's orbitals or spins settle into another state, or where the crystal is near an instability.", "A linear fit to the stresses all the same gives, in GPa, C₁₁ = 276, C₁₂ = 140, C₄₄ = 31.7 (atoms relaxed under strains of about 2%). Hill's mean of those gives a bulk modulus of 185 GPa and a shear modulus of 43.2 GPa. These numbers may be far off, and don't count as results."]}, "run_times": {"this_calculation": ["r²SCAN relaxation in a fixed cell for the elastic constants, 2 runs (1 atom, 31×31×31 k-mesh, spin-polarised, 1 step): 15 s each on 4 vCPUs (AMD EPYC).", "r²SCAN relaxation in a fixed cell for the elastic constants, 3 runs (1 atom, 31×31×31 k-mesh, spin-polarised, 1 step): 48 to 87 s each on 16 vCPUs (Intel Xeon), summing to 3.1 min.", "r²SCAN relaxation in a fixed cell for the elastic constants, with its SCF unconverged, 2 runs (1 atom, 31×31×31 k-mesh, spin-polarised): 99 s to 2.1 min each on 16 vCPUs.", "HSE06 relaxation in a fixed cell for the elastic constants, 3 runs (1 atom, 15×15×15 k-mesh, spin-polarised, 1 step): 81 s to 5.0 min each on 16 vCPUs (AMD EPYC), summing to 11 min.", "r²SCAN single point for the elastic constants, 16 runs (1 atom, spin-polarised): from 4 s (15×15×15 k-mesh) to 5.0 min (31×31×31 k-mesh) on 4 vCPUs, summing to 14 min.", "r²SCAN single point for the elastic constants, with its SCF unconverged (1 atom, 31×31×31 k-mesh, spin-polarised): 6.3 min on 4 vCPUs (Intel Xeon).", "HSE06 single point for the elastic constants, 2 runs (1 atom, 17×17×17 k-mesh, spin-polarised): 6.2 to 11 min each on 16 vCPUs.", "Together these used 11 vCPU-hours."]}}